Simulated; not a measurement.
{"formula": "KBrCl", "space_group": "C2/m", "property": "effective masses", "method": {"name": "r²SCAN+rVV10 without spin–orbit coupling or phonons, as the bare bands' conductivity masses, averaged over each edge's carriers at 300 K", "program": "The DFT code and BoltzTraP2 26.3.1", "known_error": "We have no test on bands as narrow as its holes', whose masses depend strongly on the functional, and whose real carriers often hop as small polarons, while in our tests the electrons' masses of 12 semiconductors were 8% off HSE06's."}, "notes": ["A carrier's mass is the harmonic mean over directions.", "The distance to the next band is the least at one k-point, among the states within 0.1 eV of the edge.", "Values are capped at 50 mₑ. A heavier mass is only rough, and the interpolation's noise can make it far too light.", "Coordinates of k are in the reciprocal axes of the conventional cell.", "The remaining notes are on the crystal's structure and ground state.", "The gap of a halide in r²SCAN+rVV10 is typically 25 to 35% too narrow, by our tests."], "structure": {"cell": {"a": 20.871, "b": 4.337, "c": 4.351, "beta": 92.08}, "sites": [["K", "4i", 0.165, 0, 0.2319], ["Br", "4i", 0.4464, 0, 0.0919], ["Cl", "4i", 0.3149, 0, 0.2712]], "relaxed_in": "r²SCAN+rVV10", "starting_structure": "a calculated one from the Alexandria database"}, "values": {"electron_mass_mₑ": 1.7, "electron_masses_by_direction_mₑ": {"at 19° from a": 0.63, "along b": 6.6, "at 19° from the normal to the ab plane": 31}, "electron_density_of_states_mass_mₑ": 3.7, "effective_density_of_conduction_states_at_300_K_per_cm3": 1.8e+20, "conduction_bottom_at": "zone-boundary point k = (1, 0, 0)", "distance_to_the_next_conduction_band_eV": 2.65, "hole_mass_mₑ": 3.4, "hole_masses_by_direction_mₑ": {"along b": 1.3, "at 11° from a": 8.5, "at 11° from the normal to the ab plane": "over 50"}, "hole_density_of_states_mass_mₑ": 8.1, "effective_density_of_valence_states_at_300_K_per_cm3": 5.8e+20, "valence_top_at": "zone-boundary point k = (1, 0, 0)", "distance_to_the_next_valence_band_eV": 0.07}, "ground_state": {"method": "r²SCAN+rVV10", "program": "dft", "energy_above_hull_meV_per_atom": 16, "magnetic_order": "none"}, "notes_on_the_results": {"notes": ["Holes, whose edge lies at the zone-boundary point k = (1, 0, 0): 1.33 mₑ along b, 8.48 at 11° from a and 140 at 11° from the normal to the ab plane, with a harmonic mean of 3.41. Their density-of-states mass, with all bands and valleys, is 8.09 mₑ. At the edge's own wavevector, the next band lies 0.16 eV lower. Among the states within 0.1 eV of the edge, that vertical distance falls to about 0.07 eV."]}, "run_times": {"this_property": ["r²SCAN+rVV10 single point with band energies (6 atoms, 60 k-points, bands at 83 k-points): 6 s on 4 vCPUs (AMD EPYC).", "r²SCAN+rVV10 single point with band energies, 4 runs (6 atoms, 60 k-points): from 4 s (bands at 263 k-points) to 7 s (bands at 320 k-points) on 16 vCPUs, summing to 23 s.", "BoltzTraP2, band interpolation and Boltzmann transport (6 atoms, 4 bands, 603 irreducible k-points): 6 s on 4 vCPUs (AMD EPYC).", "Together these used 6.9 vCPU-minutes."]}}